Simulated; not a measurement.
{"formula": "KNaEuNbO5", "space_group": "P4/nmm", "property": "Bader charges", "method": {"name": "r²SCAN, with Bader's analysis of the density", "program": "our DFT code", "known_error": "In our tests on over 100 crystals, our DFT code's and VASP's mean charges of an element differed by 0.01 e in the median, and by about 0.3 e at most, in perchlorates, where our DFT code's match a calculation with all the electrons."}, "notes": ["A Bader charge is not an oxidation state: in a salt it's usually smaller, and in an alloy it also counts how the atoms share the space.", "Our own script averages the atoms' charges, and gives any maximum of the density on a bond between two like atoms of a non-metal or metalloid to those atoms.", "The remaining notes are on the crystal's structure and ground state.", "r²SCAN puts Eu's filled 4f levels too high, which narrows the gap of a compound of divalent Eu or closes it, and its volume can be 5% too small. It also binds trivalent Eu too weakly, by about 0.6 eV for each Eu atom beyond its usual error, in our test against measurement.", "Beside the open 4f shell of trivalent Ce, Eu or Yb, the gap in r²SCAN usually opens at the 4f levels, and was 4 to 8 times too narrow in our tests on five oxides.", "r²SCAN can choose the wrong magnetic order, or give one to a crystal that really has none."], "caution": "The crystal's structure or ground state is in some doubt; see the notes after the results.", "values": {"mean_charges_e": {"K": 0.85, "Na": 0.87, "Eu": 2.1, "Nb": 2.7, "O": -1.31}, "mean_basin_volumes_Å3": {"K": 19.9, "Na": 8.0, "Eu": 14.9, "Nb": 10.2, "O": 15.9}}, "structure": {"origin_choice": 2, "cell": {"a": 5.676, "c": 8.217}, "sites": [["K", "2a", 0.75, 0.25, 0], ["Na", "2c", 0.25, 0.25, 0.2422], ["Eu", "2b", 0.75, 0.25, 0.5], ["Nb", "2c", 0.25, 0.25, 0.741], ["O", "2c", 0.25, 0.25, 0.9652], ["O", "8j", 0.0184, 0.0184, 0.6691]], "relaxed_in": "r²SCAN", "starting_structure": "a calculated one from the Materials Project"}, "ground_state": {"method": "r²SCAN", "program": "our DFT code", "energy_above_hull_meV_per_atom": 0, "magnetic_order": "antiferromagnetic"}, "notes_on_the_results": {"notes": ["The remaining notes are on the crystal's structure and ground state.", "Its Eu has a moment of about 6 μB, which marks it as trivalent, or nearly so. The real trivalent ion has no moment in its ground state, since its orbital moment, which is left out here, cancels its spin. r²SCAN also puts its one empty majority-spin 4f level at or just above the Fermi level, which closes any real gap or makes it far too narrow."]}, "run_times": {"this_property": ["Our DFT code, r²SCAN single point with Bader charges (18 atoms, 150 k-points, spin-polarised): 2.0 min on 4 vCPUs (AMD EPYC)."]}}